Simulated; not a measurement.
{"formula": "Ba3Pb(SO4)4", "space_group": "Pm", "property": "band gap", "method": {"name": "HSE06, without phonons or spin–orbit coupling, but for the values that name the coupling", "program": "dft", "known_error": "In our tests on 56 compounds of Tl, Pb or Bi, HSE06 without spin–orbit coupling missed the measured gap by 0.5 eV on average, and was usually too wide."}, "notes": ["The change that spin–orbit coupling makes to the gap is from HSE06 made self-consistent with it.", "In our tests on 16 gaps under 4 eV, HSE06 with the coupling was 0.2 eV narrower than measured on average, and it can be 1 eV narrower in an ionic crystal.", "Coordinates of k are in the reciprocal axes of the conventional cell."], "structure": {"cell": {"a": 7.12, "b": 5.447, "c": 8.781, "beta": 90.29}, "sites": [["Ba", "1a", 0, 0, 0], ["Ba", "1a", 0.1798, 0, 0.4975], ["Ba", "1b", 0.4993, 0.5, 0.8649], ["Pb", "1b", 0.6783, 0.5, 0.3672], ["S", "1a", 0.5274, 0, 0.1206], ["S", "1a", 0.6541, 0, 0.6073], ["S", "1b", 0.0288, 0.5, 0.744], ["S", "1b", 0.1503, 0.5, 0.2449], ["O", "1a", 0.4, 0, 0.9864], ["O", "1a", 0.4244, 0, 0.2638], ["O", "1a", 0.7437, 0, 0.7582], ["O", "1a", 0.7905, 0, 0.4813], ["O", "1b", 0.2313, 0.5, 0.0912], ["O", "1b", 0.2968, 0.5, 0.3656], ["O", "1b", 0.8879, 0.5, 0.8672], ["O", "1b", 0.9429, 0.5, 0.5916], ["O", "2c", 0.0285, 0.2799, 0.264], ["O", "2c", 0.1511, 0.2794, 0.762], ["O", "2c", 0.5321, 0.2224, 0.5917], ["O", "2c", 0.6504, 0.2221, 0.1115]], "relaxed_in": "r²SCAN", "starting_structure": "a calculated one from the Materials Project"}, "values": {"band_gap_eV": 6.58, "gap_type": "direct", "valence_top_at": "zone-boundary point k = (0, 0.5, 0)", "conduction_bottom_at": "zone-boundary point k = (0, 0.5, 0)", "least_direct_gap_eV": 6.58, "band_gap_with_spin_orbit_eV": 5.62, "gap_type_with_spin_orbit": "indirect", "least_direct_gap_with_spin_orbit_eV": 5.7}, "ground_state": {"method": "r²SCAN", "program": "dft", "energy_above_hull_meV_per_atom": 3, "band_gap_eV": 5.57, "band_gap_with_spin_orbit_eV": 4.59, "magnetic_order": "none"}, "notes_on_the_results": {"notes": ["The conduction bands are as low at the zone-boundary point k = (0.5, 0.5, 0), to within 0.01 eV."]}, "run_times": {"this_property": ["HSE06 single point with band energies, 2 runs (24 atoms): 23 s (18 k-points, bands at 10 k-points) and 27 s (12 k-points, bands at 3 k-points) on 16 vCPUs.", "HSE06+SOC single point with band energies (24 atoms, 12 k-points, bands at 3 k-points): 2.8 min on 32 vCPUs (Intel Xeon).", "Together these used 1.7 vCPU-hours."]}}